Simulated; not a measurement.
{"formula": "NiInCr4Se8", "space_group": "F-43m", "property": "dielectric response", "method": {"name": "r²SCAN finite displacements for the vibrations and the Born charges, by forces and Berry phases, and PBEsol+U (U = 2.8 eV on Cr and 6.2 eV on Ni) perturbation theory for the electronic permittivity, at 0 K, in its magnetic order and averaged over that order's domains", "program": "dft", "known_error": "In our tests on magnetic insulators, nearly all with a U, PBEsol's electronic permittivity on its own structures was typically 17% above the measured one (17 crystals, whose mean errors ran from 5 to 40%), and in CrN, where it stood in as it does here, both permittivities were about 35% above those of one measured film."}, "notes": ["The remaining notes are on the crystal's structure and ground state.", "r²SCAN's large moments can open a gap in a chalcogenide or pnictide of Fe, Co or Ni that is really a metal, as FeSe is, though a real gap may also be over twice as wide.", "r²SCAN can choose the wrong magnetic order, or give one to a crystal that really has none."], "caution": "The crystal's structure or ground state is in some doubt; see the notes after the results.", "structure": {"cell": {"a": 10.596}, "sites": [["Ni", "4a", 0, 0, 0], ["In", "4c", 0.25, 0.25, 0.25], ["Cr", "16e", 0.6304, 0.6304, 0.6304], ["Se", "16e", 0.3895, 0.3895, 0.3895], ["Se", "16e", 0.8693, 0.8693, 0.8693]], "relaxed_in": "r²SCAN", "starting_structure": "a calculated one, made by putting other elements into a structure from the Materials Project or the Crystallography Open Database and relaxing it with the learned potential PET-OMat"}, "values": {"static_permittivity": null, "electronic_permittivity": null, "ionic_permittivity": null, "refractive_index": null, "principal_refractive_indices": null, "birefringence": null, "reflectance_below_the_gap": null, "electronic_polarisability_Å3_per_formula_unit": null, "static_permittivity_tensor": null, "electronic_permittivity_tensor": null, "born_charges_e": null, "infrared_active_frequencies_cm-1": null, "permittivity_that_each_adds": null, "other_optical_frequencies_cm-1": null, "highest_polar_longitudinal_frequency_cm-1": null}, "ground_state": {"method": "r²SCAN", "program": "dft", "energy_above_hull_meV_per_atom": 0, "magnetic_order": "antiferromagnetic"}, "notes_on_the_results": {"notes": ["Perturbation theory here doesn't take r²SCAN with spin, so the electronic permittivity is PBEsol+U's, on the same structure. HSE06 gave no electronic permittivity. One of its runs stopped before its end. So PBEsol stood in for HSE06, with a U of 2.8 eV on Cr and 6.2 eV on Ni. In our tests PBEsol+U's value was 8 to 34% above HSE06's in seven magnets, and 81% in one with a narrow gap, so it doesn't compare well with another crystal's in HSE06.", "The numbers that follow are only as calculated, and are too unsure to count as results. The response to a field didn't converge with the k-points of our usual mesh, and a run on a finer one gave no result. The DFT code puts the error of ε∞ at 1.3.", "Electronic permittivity ε∞, with the ions held: 13.65. Well below the gap and above the vibrations, the mean gives a refractive index of 3.694.", "Born charges in e, as means over directions: Ni +0.12, In +3.11, Cr +1.81 (principal values +1.12, +1.12 and +3.18), Se1 −1.86 (principal values −2.16, −1.70 and −1.70), Se2 −0.76 (principal values −1.11, −1.11 and −0.06).", "Static permittivity, with the ions free and the cell held: 15.4. Of the 1.79 that the ions add to the mean permittivity, 1.22 comes from the vibration at 258 cm⁻¹ (kinetic energy 75% Cr and 24% Se), 0.24 from that at 230 cm⁻¹ (68% Se and 28% In) and 0.18 from that at 83 cm⁻¹ (46% In, 43% Se and 12% Cr). The polar vibrations' mean frequency, weighted by what each adds and taken over inverse squares, is 185 cm⁻¹.", "Optical vibrations at Γ, without the longitudinal shift, in cm⁻¹: 83* (×3), 96 (×3), 106* (×3), 140 (×3), 145 (×2), 151 (×2), 170* (×3), 190* (×3), 199, 226 (×2), 230* (×3), 234, 237 (×3), 258* (×3), 275, 285* (×3). Those marked * are infrared-active. The lowest optical vibration's kinetic energy is 46% In, 43% Se and 12% Cr, and the highest one's 70% Cr and 30% Se. With the field that a long polar wave brings, the highest frequency in any direction is 287 cm⁻¹.", "A comparison in PBEsol, with a U of 2.8 eV on Cr and 6.2 eV on Ni, on the crystal relaxed again, gave no result. This cell's response would need more memory than we allow. That relaxation, and any run in PBEsol with phonons or Berry phases, count in this record's times, but not in its values.", "The remaining notes are on the crystal's structure and ground state.", "In its magnetic order, a distortion strains the crystal by up to 1.8% and shifts atoms by up to 0.07 Å, which is averaged out in the structure that is given."]}, "run_times": {"this_property": ["r²SCAN finite-difference Γ-point phonons with their ground state (28 atoms, 64 k-points, spin-polarised): 14 min on 16 vCPUs (AMD EPYC).", "r²SCAN single point with Berry-phase polarisation (28 atoms, 100 k-points, spin-polarised): 4.6 min on 4 vCPUs (Intel Xeon Platinum 8375C).", "r²SCAN single point with Berry-phase polarisation, 12 runs (28 atoms, 100 k-points, spin-polarised): 75 s to 5.2 min each on 16 vCPUs, summing to 28 min.", "r²SCAN single point with Berry-phase polarisation, 4 runs (28 atoms, 100 k-points, spin-polarised): 7 to 10 s each on one H100 GPU, summing to 33 s.", "HSE06 single point (28 atoms, 3×3×3 k-mesh, spin-polarised): 72 s on 16 vCPUs (AMD EPYC 9R45).", "HSE06 DFPT permittivity and Born charges with their ground state, unfinished (28 atoms, 3×3×3 k-mesh, spin-polarised): 10 h on 32 vCPUs (AMD EPYC).", "PBEsol+U single point, 8 runs (28 atoms, spin-polarised): from 28 s (3×3×3 k-mesh) to 1.8 min (64 k-points) on 4 vCPUs, summing to 8.0 min.", "PBEsol+U search for the lowest filling of the orbitals (28 atoms, 4 k-points, spin-polarised, light settings): 67 s on 16 vCPUs (AMD EPYC).", "PBEsol+U single point with band energies (28 atoms, 64 k-points, bands at 64 k-points, spin-polarised): 7 s on one H100 GPU.", "PBEsol+U single point with band energies, 2 runs (28 atoms, 64 k-points, spin-polarised): 2.0 min (bands at 9 k-points) and 2.7 min (bands at 20 k-points) on 4 vCPUs (Intel Xeon).", "PBEsol+U single point with band energies, 3 runs (28 atoms, 64 k-points, spin-polarised): from 39 s (bands at 9 k-points) to 96 s (bands at 64 k-points) on 16 vCPUs (AMD EPYC), summing to 3.2 min.", "PBEsol+U DFPT permittivity and Born charges with their ground state (28 atoms, 64 k-points, 240-point k-mesh for the field's response in a reduced basis, spin-polarised): 30 min on one H100 GPU.", "PBEsol+U DFPT permittivity and Born charges with their ground state, out of memory, 2 runs (28 atoms, 256 k-points, spin-polarised): 60 to 75 s each on 32 vCPUs (Intel Xeon).", "PBEsol+U relaxation (28 atoms, 36 k-points, spin-polarised, 5 steps): 36 s on 16 vCPUs (AMD EPYC).", "PBEsol+U DFPT Γ-point phonons, permittivity and Born charges with their ground state (28 atoms, 64 k-points, 240-point k-mesh for the field's response in a reduced basis, spin-polarised): 37 min on one H100 GPU.", "Together these used 335 vCPU-hours and 68 min of an H100."]}}